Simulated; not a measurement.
{"formula": "HfTiB4", "space_group": "P6/mmm", "property": "relaxed structure and formation energy", "method": {"name": "r²SCAN", "program": "dft", "known_error": "On alloys and other crystals with few anions or none in our tests, it missed measured formation enthalpies by 0.05 eV per atom and volumes by 1.5% on average. Its competing phases and elements may have used any of our builds. Put on one zero, their energies agreed within 0.13 meV per atom in nine of ten, but about one magnetic run in fifty ended in another state."}, "notes": ["A learned potential took the relaxation's first steps, and DFT finished it. No distortion of lower symmetry was looked for, except any that an order of spins or orbitals brings, so the crystal may be unstable against one.", "The values with spin–orbit coupling rest on a further run, with no atom moved. All the others leave it out.", "The hull is built from a list of measured and predicted phases of these elements, in the same method. Most of those were relaxed by a learned potential and then loosely by DFT, which in a few left the potential's cell as it was.", "In our tests the cohesive energies of 22 transition metals missed by 0.4 eV per atom on average, and a compound carries its elements' errors in proportion.", "The states at the Fermi level are averaged over about 0.1 eV.", "The formation energy is relative to hcp Hf, ω-Ti (lower in r²SCAN than its usual form) and α-rhombohedral B.", "Our list of phases has no other structure of this formula, so none was compared.", "The relaxed crystal is itself among the listed phases, one from the Materials Project."], "structure": {"cell": {"a": 3.084, "c": 6.704}, "sites": [["Hf", "1a", 0, 0, 0], ["Ti", "1b", 0, 0, 0.5], ["B", "4h", "1/3", "2/3", 0.2625]], "relaxed_in": "r²SCAN", "before_relaxation": {"source": "a calculated one from the Materials Project", "space_group": "P6/mmm", "cell": {"a": 3.084, "c": 6.706}, "sites": [["Hf", "1a", 0, 0, 0], ["Ti", "1b", 0, 0, 0.5], ["B", "4h", "1/3", "2/3", 0.2623]]}}, "values": {"formation_energy_eV_per_atom": -1.08, "energy_above_hull_meV_per_atom": 12, "cohesive_energy_eV_per_atom": 7.05, "band_gap_eV": 0.0, "states_at_fermi_level_per_eV_per_atom": 0.11, "unenhanced_sommerfeld_coefficient_mJ_per_K2_per_mol_of_atoms": 0.26, "density_g_per_cm3": 8.11, "volume_Å3_per_atom": 9.2, "magnetic_order": "none", "formation_energy_with_spin_orbit_eV_per_atom": -1.08, "band_gap_with_spin_orbit_eV": 0.0, "states_at_fermi_level_with_spin_orbit_per_eV_per_atom": 0.11, "dimensions_of_bonding": 3, "is_polar": false, "nearest_neighbours_Å": {"B–B": 1.78, "Ti–B": 2.39, "Hf–B": 2.5}, "neighbours": {"Hf": "12 B at 2.50 Å, 6 Hf at 3.08 Å and 2 Ti at 3.35 Å", "Ti": "12 B at 2.39 Å, 6 Ti at 3.08 Å and 2 Hf at 3.35 Å", "B": "3 B at 1.78 Å, 3 Ti at 2.39 Å and 3 Hf at 2.50 Å"}, "lowest_mixture_of_other_formulas": [{"formula": "HfB2", "space_group": "P6/mmm", "share_of_atoms": 0.5, "formation_energy_eV_per_atom": -1.07, "structure_is_from": "the Materials Project"}, {"formula": "TiB2", "space_group": "P6/mmm", "share_of_atoms": 0.5, "formation_energy_eV_per_atom": -1.115, "structure_is_from": "the Materials Project"}], "energy_above_that_mixture_meV_per_atom": 12}, "notes_on_the_results": {"notes": ["No lower state came from starting with parallel spins.", "Its electrons could fill whole bands, but these overlap the next by at least 0.98 eV."]}, "run_times": {"relaxation_and_ground_state": ["The learned potential PET-MAD, first guess at the structure, which DFT may not use (6 atoms): 15 s on 4 vCPUs (Intel Xeon).", "r²SCAN single point, 5 runs (6 atoms): from 4 s (864 k-points, spin-polarised, light settings) to 5 s (2,048 k-points) on 4 vCPUs, summing to 24 s.", "r²SCAN relaxation, 2 runs (6 atoms): 6 s (864 k-points, 5 steps) and 9 s (2,048 k-points, 4 steps) on 4 vCPUs.", "r²SCAN single point with band energies, 4 runs (6 atoms, 1,014 k-points): from 4 s (bands at 40 k-points) to 35 s (bands at 885 k-points) on 4 vCPUs, summing to 52 s.", "r²SCAN single point with density of states (6 atoms, 500 k-points, 4,000-point k-mesh for the density of states): 7 s on 4 vCPUs (AMD EPYC 9R45).", "r²SCAN+SOC single point with density of states (6 atoms, 500 k-points, 4,000-point k-mesh for the density of states): 16 s on 4 vCPUs (Intel Xeon 6975P-C).", "Together these used 8.6 vCPU-minutes."]}}